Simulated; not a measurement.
{"series": "A metal's adatom takes a ligand from the terrace and desorbs (the metal and its face: Pt on Pt(111); the element that it takes: F; the atoms of that element that it already has: 4; its other ligands, which are O atoms: 0)", "what_changes": "the atoms of that element on the cell's terrace", "about": "These values are gathered from the members' own records, and the series may have further members that aren't given here. A pair of members is compared in the methods that have both. The methods disagree on it if two put it in opposite orders, each by more than any stated margin, and it's otherwise too close to tell if one is within that margin. Signs are counted likewise. A percentage is null where the mean size is within the margin. Agreement between methods doesn't show that they're right.", "quantities": [{"quantity": "the barrier to the ligand's uptake, from the lowest earlier minimum, in eV", "methods_and_checks": ["Plane-wave PAW DFT on slabs in the DFT code, with no zero-point terms. A learned potential proposed the structures, r²SCAN+rVV10 converged them, and any other method is a single point on those. This sort of step hasn't been checked against measurements. In a related check of 14 measured bonds of H, O, Cl and I atoms to metals, r²SCAN+rVV10 overbound by a mean 12% (28% in the four with a halogen), where RPBE erred by 5%. RPBE has no dispersion term, so can put a state that dispersion binds, as it does a large adsorbed molecule, far too high. The methods' agreement is therefore also counted without it. Each member's path starts from just one arrangement. So a difference of several tenths of an eV, or as much as a barrier itself, may only reflect the side from which the ligand comes, or a missed path."], "agreement": {"margin": 0.03, "all methods but RPBE": {"on_each_pair's_order": {"agree": 1, "disagree": 0}}, "all methods": {"on_each_pair's_order": {"agree": 1, "disagree": 0}}, "rev-vdW-DF2 against r²SCAN+rVV10": {"on_each_pair's_order": {"agree": 1, "disagree": 0}, "mean_difference": -0.165, "mean_absolute_difference_as_percent_of_the_mean_size": 16.8}, "RPBE against r²SCAN+rVV10": {"on_each_pair's_order": {"agree": 1, "disagree": 0}, "mean_difference": -0.275, "mean_absolute_difference_as_percent_of_the_mean_size": 28.1}}}, {"quantity": "the reaction energy of the ligand's uptake, to the lowest adsorbed product found, in eV"}, {"quantity": "the desorption energy of the lowest adsorbed product found, in eV"}, {"quantity": "the reaction energy, to the product in the gas, in eV"}]}